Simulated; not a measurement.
{"formula": "Y2Mg3Ni2", "space_group": "Cmmm", "property": "optical response and colour of a metal", "method": {"name": "r²SCAN", "program": "dft", "known_error": "In our tests on 21 metals, its reflectance near 633 nm missed the measured one by 4 percentage points in the median, but by 19 to 28 in copper, TiN and AuAl₂, and in an earlier test by 38 in VN."}, "notes": ["The spectrum is that of independent particles, without local fields or spin–orbit coupling. The free electrons' damping isn't calculated, but taken as 0.1 eV. The transitions between bands are smeared by 0.1 eV, and their lifetimes, which would smooth peaks and dips, are left out.", "A reflectance is a flat surface's at normal incidence, and the colour is that of its mirror reflection in daylight. They and ε are means over polarisations. The film is free-standing and has that mean ε, and the sunlight is AM1.5G. The sphere is far smaller than the wavelength, and a value for a range is a mean over photon energy. The dip is the lowest clear local minimum from 390 to 750 nm, and its place is only rough.", "The lowest plasmon is taken as the first energy at which ε₁ rises through zero with an ε₂ under 2, or under 5 if that zero is sharp. The strongest peak of energy loss can lie far higher. Over 8 eV ε₁ often grazes zero, so the plasmon can be many eV wide, and another zero could have counted. Its energy hasn't been tested against measurement."], "values": {"unscreened_plasma_energy_of_free_electrons_eV": 4.38, "least_unscreened_plasma_energy_over_polarisations_eV": 3.81, "polarisation_of_plasmon_and_onset": "along a", "lowest_plasmon_eV": 11.68, "interband_onset_eV": null, "reflectance_percent": {"450 nm": 61, "550 nm": 65, "633 nm": 65, "650 nm": 66}, "permittivity_at_633_nm": {"ε1": -11, "ε2": 18}, "dip_in_reflectance": {"wavelength_nm": 400, "reflectance_percent": 57}, "interband_ε2": {"0.5 eV": 48, "0.75 eV": 47, "1 eV": 54, "1.25 eV": 35, "1.5 eV": 26, "2 eV": 17, "3 eV": 9.5, "5 eV": 3.1}, "plasmonic_quality_−ε1/ε2_at_633_nm": 0.6, "colour_CIELAB": {"L*": 84, "a*": -1, "b*": 3, "C*": 3}, "sunlight_absorbed_by_an_opaque_piece_percent": 32, "daylight_through_a_10_nm_film_percent": 26, "width_of_hyperbolic_range_eV": 0.0, "absorption_of_a_small_sphere_in_water_um2_per_um3": {"400 to 700 nm": 19, "700 to 1350 nm": 4.1}, "mean_interband_ε2_from_800_to_2500_nm": 42}, "structure": {"cell": {"a": 3.859, "b": 21.258, "c": 3.671}, "sites": [["Y", "4i", 0, 0.1765, 0], ["Mg", "2a", 0, 0, 0], ["Mg", "4j", 0, 0.4198, 0.5], ["Ni", "4j", 0, 0.2854, 0.5]], "relaxed_in": "r²SCAN", "starting_structure": "a calculated one from the Open Quantum Materials Database"}, "ground_state": {"method": "r²SCAN", "program": "dft", "energy_above_hull_meV_per_atom": 0, "magnetic_order": "none"}, "notes_on_the_results": {"notes": ["The free electrons' plasma energy is 4.38 eV (4.8 along a, 3.8 along b and 4.5 along c). The plasmon is given for light polarised along a, where the crystal conducts best. With the transitions between bands, the lowest plasmon lies at 11.68 eV, where that polarisation's ε₁ rises through zero and ε₂, with the free electrons' part, is 0.55.", "Up to 8 eV, the mean ε₂ of the transitions between bands has a local peak of 58 at 0.9 eV. For light polarised along a, the ε₂ of the transitions between bands is already over 1 at 0.3 eV, the lowest energy that is looked at, so no onset is given. A clear window, in which it stays under 1 just above the plasmon, is looked for only where the plasmon lies under 5 eV.", "At 633 nm, by axis, ε is −13 + 22i along a, −5.9 + 14i along b and −14 + 18i along c. Depending on the polarisation, it reflects 68% along a, 58% along b and 70% along c, a contrast of 12 points.", "The absorption of a small sphere of it in water has no strong, clear peak between 0.5 and 5 eV, but rises to 176 μm² per μm³ by 5 eV. The sphere's plasmon needs ε₁ near −3.5 and a small ε₂.", "From 0.70 eV to 0.84 eV, ε₁ is negative for one polarisation and positive for another. But to count as hyperbolic it has to be larger in size than ε₂ in both, and no such range is 0.05 eV wide. Within that stretch it comes nearest at 0.80 eV, where ε is −8.7 + 44i along a, −1.8 + 55i along b and 2.4 + 64i along c."]}, "run_times": {"this_property": ["r²SCAN single point with independent-particle optics (7 atoms, 384 k-points, 64 empty bands): 23 min on 4 vCPUs (AMD EPYC)."]}}